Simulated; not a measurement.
{"material": "β-Al₀.₅Ga₁.₅O₃/β-Al₀.₇₅In₀.₂₅GaO₃ on β-Al₀.₅Ga₁.₅O₃(010)", "family": "junctions of β-Ga₂O₃'s alloys", "design": {"substrate": "beta-Al0.5Ga1.5O3", "face": "010", "first": "beta-Al0.5Ga1.5O3", "second": "beta-Al0.75In0.25GaO3"}, "junction": "β-Al₀.₅Ga₁.₅O₃/β-Al₀.₇₅In₀.₂₅GaO₃ on β-Al₀.₅Ga₁.₅O₃(010)", "structure": "β-gallia", "substrate": "β-Al₀.₅Ga₁.₅O₃", "face": "(010)", "method": {"program": "dft", "version": "0.2.0 for most permittivities and relaxations of superlattices", "settings": "PAW at 520 eV. Each layer is relaxed in r²SCAN as a strained bulk crystal. Its band edges are those of a dielectric-dependent hybrid, which is PBE0 with its share of exact exchange set once to the inverse of the layer's electronic permittivity in r²SCAN. r²SCAN adds the shifts from a finer k-mesh and from spin–orbit coupling. The potentials at the atoms of an r²SCAN superlattice line up the two layers, whose middles are held while the interfaces relax, and the barriers are the mean of its two interfaces'."}, "check_against_measurements": {"summary": "The barrier for electrons was compared with 10 measured junctions of β-(Al,Ga)₂O₃ on β-Ga₂O₃ (Bhuiyan et al., 2020, 2021 and 2023; Wakabayashi et al., 2018), each a valence offset from photoemission plus measured gaps, with up to 52% Al, which was rounded to eighths. Its mean error was 0.07 eV in a value and 0.12 eV in a change between two junctions, but nine of the ten come from one laboratory and are uncertain by 0.15 to 0.2 eV, and four are on (100), which isn't offered here since its calculated value depends by up to 0.2 eV on where the alloy's cell is cut. The barrier for holes, on which the type of alignment rests, failed its check, and the face's effect, alloys with In or more Al, other substrates and the gaps are unchecked.", "properties": {"barrier for electrons": {"bar": "met", "least_change_taken_as_resolved": "0.2 eV"}}, "failed": {"barrier for holes": "an error in a change of 0.133 eV, against a bar of 0.06 and 0.125 for predicting no change"}}, "warnings": "An alloy is one small ordered cell, the interfaces are undoped, and the atoms don't vibrate. Whether a layer could be grown, or would relax its strain, separate or take another structure, is untested.", "definitions": "The barrier for electrons is the second layer's conduction edge less the first's, and that for holes is the first's valence edge less the second's. Of the four methods, the last is the result, and the only one that the check against measurements speaks of. The substrate only sets the lattice in the plane. Strain is positive under tension, against a lattice that in an alloy is interpolated linearly between calculated ones.", "barriers_from_the_first_layer_into_the_second_eV": {"r²SCAN": {"electrons": 0.034, "holes": -0.033}, "HSE06": {"electrons": 0.007, "holes": -0.029}, "dielectric-dependent hybrid": {"electrons": 0.024, "holes": 0.004}, "that hybrid with spin–orbit coupling": {"electrons": 0.024, "holes": 0.004}}, "calculated_alignment": "between straddling and staggered, as one barrier is under 0.1 eV", "layers": [{"material": "β-Al₀.₅Ga₁.₅O₃", "is_an_ordered_model_of_an_alloy": true, "strains_along_the_cell_vectors_in_the_plane_percent": [0.0, 0.0], "principal_strains_in_the_plane_percent": [-0.0, 0.0], "strain_along_the_growth_percent": -0.35, "mean_bonds_A": {"Al–O": 1.939, "Ga–O": 1.987, "Ga–O in tetrahedra": 1.842}, "electronic_permittivity_r2scan": 3.55, "share_of_exact_exchange": 0.282, "orbitals_of_the_edges_r2scan": {"valence": {"O 2p": 0.984, "Ga 3d": 0.011}, "conduction": {"O 2s": 0.308, "O 2p": 0.046, "Al 3s": 0.074, "Ga 4s": 0.559, "Ga 4p": 0.012}}, "gap_eV": {"r²SCAN": 3.394, "HSE06": 4.526, "dielectric-dependent hybrid": 5.583, "that hybrid with spin–orbit coupling": 5.583}, "structure_before_relaxing_A": {"symbols": ["O", "O", "O", "O", "O", "O", "O", "O", "O", "O", "O", "O", "Al", "Al", "Ga", "Ga", "Ga", "Ga", "Ga", "Ga"], "cell": [[5.761, 0.0, 0.0], [-2.910677, 11.787965, 0.0], [0.0, 0.0, 3.007]], "positions": [[0.153448, 1.945014, 0.0], [2.739896, 2.039318, 0.0], [0.036881, 5.846831, 0.0], [2.813442, 5.941134, 0.0], [0.110427, 9.748647, 0.0], [2.696875, 9.842951, 0.0], [4.26878, 0.047152, 1.5035], [1.565766, 3.854665, 1.5035], [4.152213, 3.948968, 1.5035], [-1.30189, 7.838997, 1.5035], [1.284557, 7.933301, 1.5035], [-1.418457, 11.740813, 1.5035], [2.962416, 4.007908, 0.0], [-0.112093, 7.780057, 0.0], [1.343246, 1.886074, 1.5035], [1.507077, 9.901891, 1.5035], [4.318034, 1.060917, 0.0], [-1.467711, 10.727048, 0.0], [-0.012373, 4.833066, 1.5035], [2.862695, 6.954899, 1.5035]]}, "structure_after_relaxing_A": {"symbols": ["O", "O", "O", "O", "O", "O", "O", "O", "O", "O", "O", "O", "Al", "Al", "Ga", "Ga", "Ga", "Ga", "Ga", "Ga"], "cell": [[5.761, 0.0, 0.0], [-2.910677, 11.787965, 0.0], [0.0, 0.0, 2.996331]], "positions": [[0.148571, 1.977294, -0.0], [2.762828, 2.112978, -0.0], [0.02595, 5.896006, -0.0], [2.824373, 5.89196, 0.0], [0.087495, 9.674987, 0.0], [2.701752, 9.810671, 0.0], [4.266325, 0.030011, 1.498166], [1.598847, 3.895765, 1.498166], [4.111105, 3.992489, 1.498166], [-1.260782, 7.795476, 1.498166], [1.251476, 7.8922, 1.498166], [-1.416002, 11.757954, 1.498166], [2.954173, 4.044732, -0.0], [-0.10385, 7.743233, 0.0], [1.365793, 1.907407, 1.498166], [1.48453, 9.880558, 1.498166], [4.314434, 1.085655, -0.0], [-1.464111, 10.702311, 0.0], [-0.021219, 4.838561, 1.498166], [2.871541, 6.949404, 1.498166]]}}, {"material": "β-Al₀.₇₅In₀.₂₅GaO₃", "is_an_ordered_model_of_an_alloy": true, "strains_along_the_cell_vectors_in_the_plane_percent": [-0.5, -1.03], "principal_strains_in_the_plane_percent": [-1.35, -0.37], "strain_along_the_growth_percent": 0.04, "mean_bonds_A": {"In–O": 2.123, "Al–O": 1.941, "Ga–O in tetrahedra": 1.839}, "electronic_permittivity_r2scan": 3.48, "share_of_exact_exchange": 0.287, "orbitals_of_the_edges_r2scan": {"valence": {"O 2p": 0.982, "Ga 3d": 0.01}, "conduction": {"O 2s": 0.297, "O 2p": 0.073, "In 5s": 0.149, "Al 3s": 0.121, "Ga 4s": 0.346, "Ga 4p": 0.007}}, "gap_eV": {"r²SCAN": 3.396, "HSE06": 4.505, "dielectric-dependent hybrid": 5.611, "that hybrid with spin–orbit coupling": 5.611}, "structure_before_relaxing_A": {"symbols": ["O", "O", "O", "O", "O", "O", "O", "O", "O", "O", "O", "O", "In", "Al", "Al", "Al", "Ga", "Ga", "Ga", "Ga"], "cell": [[5.761, 0.0, 0.0], [-2.910677, 11.787965, 0.0], [0.0, 0.0, 3.052785]], "positions": [[0.153448, 1.945014, 0.0], [2.739896, 2.039318, 0.0], [0.036881, 5.846831, 0.0], [2.813442, 5.941134, 0.0], [0.110427, 9.748647, 0.0], [2.696875, 9.842951, 0.0], [4.26878, 0.047152, 1.526393], [1.565766, 3.854665, 1.526393], [4.152213, 3.948968, 1.526393], [-1.30189, 7.838997, 1.526393], [1.284557, 7.933301, 1.526393], [-1.418457, 11.740813, 1.526393], [2.962416, 4.007908, 0.0], [-0.112093, 7.780057, 0.0], [1.343246, 1.886074, 1.526393], [1.507077, 9.901891, 1.526393], [4.318034, 1.060917, 0.0], [-1.467711, 10.727048, 0.0], [-0.012373, 4.833066, 1.526393], [2.862695, 6.954899, 1.526393]]}, "structure_after_relaxing_A": {"symbols": ["O", "O", "O", "O", "O", "O", "O", "O", "O", "O", "O", "O", "In", "Al", "Al", "Al", "Ga", "Ga", "Ga", "Ga"], "cell": [[5.761, 0.0, 0.0], [-2.910677, 11.787965, 0.0], [0.0, 0.0, 3.038278]], "positions": [[0.15567, 1.786309, 0.0], [2.646833, 1.87023, 0.0], [0.089297, 5.988646, 0.0], [2.855061, 6.135891, 0.0], [0.125467, 9.745303, 0.0], [2.635508, 9.816922, 0.0], [4.25258, -0.062781, 1.519139], [1.442545, 3.737537, 1.519139], [4.34114, 3.902814, 1.519139], [-1.195755, 7.90896, 1.519139], [1.261718, 8.025501, 1.519139], [-1.470034, 11.704473, 1.519139], [2.950292, 4.026963, 0.0], [-0.058683, 7.853089, 0.0], [1.277378, 1.765216, 1.519139], [1.467244, 9.909195, 1.519139], [4.278548, 0.970982, 0.0], [-1.499971, 10.680133, 0.0], [0.042294, 4.949703, 1.519139], [2.906097, 7.164566, 1.519139]]}}], "superlattice": {"thicknesses_A": {"β-Al₀.₅Ga₁.₅O₃": 10.5, "β-Al₀.₇₅In₀.₂₅GaO₃": 10.6}, "atoms_held": [2, 5, 9, 12, 16, 19, 22, 25, 29, 32, 36, 39, 44, 47, 50, 53, 58, 61, 64, 67, 71, 74, 78, 81, 85, 88, 93, 96, 100, 103, 107, 110, 113, 116, 121, 124, 127, 130, 135, 138], "structure_before_relaxing_A": {"symbols": ["O", "O", "O", "O", "O", "O", "O", "O", "O", "O", "O", "O", "O", "O", "O", "O", "O", "O", "O", "O", "O", "O", "O", "O", "O", "O", "O", "O", "O", "O", "O", "O", "O", "O", "O", "O", "O", "O", "O", "O", "O", "O", "Al", "Al", "Al", "Al", "Al", "Al", "Al", "Ga", "Ga", "Ga", "Ga", "Ga", "Ga", "Ga", "Ga", "Ga", "Ga", "Ga", "Ga", "Ga", "Ga", "Ga", "Ga", "Ga", "Ga", "Ga", "Ga", "Ga", "O", "O", "O", "O", "O", "O", "O", "O", "O", "O", "O", "O", "O", "O", "O", "O", "O", "O", "O", "O", "O", "O", "O", "O", "O", "O", "O", "O", "O", "O", "O", "O", "O", "O", "O", "O", "O", "O", "O", "O", "O", "O", "In", "In", "In", "Al", "Al", "Al", "Al", "Al", "Al", "Al", "Al", "Al", "Al", "Al", "Ga", "Ga", "Ga", "Ga", "Ga", "Ga", "Ga", "Ga", "Ga", "Ga", "Ga", "Ga", "Ga", "Ga"], "cell": [[5.761, 0.0, 0.0], [-2.910677, 11.787965, 0.0], [0.0, 0.0, 21.121132]], "positions": [[0.148571, 1.977294, -0.0], [0.148571, 1.977294, 2.996331], [0.148571, 1.977294, 5.992662], [0.148571, 1.977294, 8.988993], [2.762828, 2.112978, 2.996331], [2.762828, 2.112978, 5.992662], [2.762828, 2.112978, 8.988993], [0.02595, 5.896006, -0.0], [0.02595, 5.896006, 2.996331], [0.02595, 5.896006, 5.992662], [0.02595, 5.896006, 8.988993], [2.824373, 5.89196, 2.996331], [2.824373, 5.89196, 5.992662], [2.824373, 5.89196, 8.988993], [0.087495, 9.674987, -0.0], [0.087495, 9.674987, 2.996331], [0.087495, 9.674987, 5.992662], [0.087495, 9.674987, 8.988993], [2.701752, 9.810671, 2.996331], [2.701752, 9.810671, 5.992662], [2.701752, 9.810671, 8.988993], [4.266325, 0.030011, 1.498166], [4.266325, 0.030011, 4.494497], [4.266325, 0.030011, 7.490828], [1.598847, 3.895765, 1.498166], [1.598847, 3.895765, 4.494497], [1.598847, 3.895765, 7.490828], [1.598847, 3.895765, 10.487159], [4.111105, 3.992489, 1.498166], [4.111105, 3.992489, 4.494497], [4.111105, 3.992489, 7.490828], [-1.260782, 7.795476, 1.498166], [-1.260782, 7.795476, 4.494497], [-1.260782, 7.795476, 7.490828], [-1.260782, 7.795476, 10.487159], [1.251476, 7.8922, 1.498166], [1.251476, 7.8922, 4.494497], [1.251476, 7.8922, 7.490828], [-1.416002, 11.757954, 1.498166], [-1.416002, 11.757954, 4.494497], [-1.416002, 11.757954, 7.490828], [-1.416002, 11.757954, 10.487159], [2.954173, 4.044732, -0.0], [2.954173, 4.044732, 2.996331], [2.954173, 4.044732, 5.992662], [2.954173, 4.044732, 8.988993], [-0.10385, 7.743233, 2.996331], [-0.10385, 7.743233, 5.992662], [-0.10385, 7.743233, 8.988993], [1.365793, 1.907407, 1.498166], [1.365793, 1.907407, 4.494497], [1.365793, 1.907407, 7.490828], [1.48453, 9.880558, 1.498166], [1.48453, 9.880558, 4.494497], [1.48453, 9.880558, 7.490828], [1.48453, 9.880558, 10.487159], [4.314434, 1.085655, -0.0], [4.314434, 1.085655, 2.996331], [4.314434, 1.085655, 5.992662], [4.314434, 1.085655, 8.988993], [-1.464111, 10.702311, 2.996331], [-1.464111, 10.702311, 5.992662], [-1.464111, 10.702311, 8.988993], [-0.021219, 4.838561, 1.498166], [-0.021219, 4.838561, 4.494497], [-0.021219, 4.838561, 7.490828], [2.871541, 6.949404, 1.498166], [2.871541, 6.949404, 4.494497], [2.871541, 6.949404, 7.490828], [2.871541, 6.949404, 10.487159], [0.15567, 1.786309, 12.006297], [0.15567, 1.786309, 15.044575], [0.15567, 1.786309, 18.082854], [2.646833, 1.87023, 12.006297], [2.646833, 1.87023, 15.044575], [2.646833, 1.87023, 18.082854], [2.646833, 1.87023, 0.0], [0.089297, 5.988646, 12.006297], [0.089297, 5.988646, 15.044575], [0.089297, 5.988646, 18.082854], [2.855061, 6.135891, 12.006297], [2.855061, 6.135891, 15.044575], [2.855061, 6.135891, 18.082854], [2.855061, 6.135891, 0.0], [0.125467, 9.745303, 12.006297], [0.125467, 9.745303, 15.044575], [0.125467, 9.745303, 18.082854], [2.635508, 9.816922, 12.006297], [2.635508, 9.816922, 15.044575], [2.635508, 9.816922, 18.082854], [2.635508, 9.816922, 0.0], [1.341903, 11.725184, 10.487158], [1.341903, 11.725184, 13.525436], [1.341903, 11.725184, 16.563714], [1.341903, 11.725184, 19.601992], [1.442545, 3.737537, 13.525436], [1.442545, 3.737537, 16.563714], [1.442545, 3.737537, 19.601992], [4.34114, 3.902814, 10.487158], [4.34114, 3.902814, 13.525436], [4.34114, 3.902814, 16.563714], [4.34114, 3.902814, 19.601992], [-1.195755, 7.90896, 13.525436], [-1.195755, 7.90896, 16.563714], [-1.195755, 7.90896, 19.601992], [1.261718, 8.025501, 10.487158], [1.261718, 8.025501, 13.525436], [1.261718, 8.025501, 16.563714], [1.261718, 8.025501, 19.601992], [-1.470034, 11.704473, 13.525436], [-1.470034, 11.704473, 16.563714], [-1.470034, 11.704473, 19.601992], [2.950292, 4.026963, 12.006297], [2.950292, 4.026963, 15.044575], [2.950292, 4.026963, 18.082854], [-0.058683, 7.853089, 12.006297], [-0.058683, 7.853089, 15.044575], [-0.058683, 7.853089, 18.082854], [-0.058683, 7.853089, 0.0], [1.277378, 1.765216, 10.487158], [1.277378, 1.765216, 13.525436], [1.277378, 1.765216, 16.563714], [1.277378, 1.765216, 19.601992], [1.467244, 9.909195, 13.525436], [1.467244, 9.909195, 16.563714], [1.467244, 9.909195, 19.601992], [4.278548, 0.970982, 12.006297], [4.278548, 0.970982, 15.044575], [4.278548, 0.970982, 18.082854], [-1.499971, 10.680133, 12.006297], [-1.499971, 10.680133, 15.044575], [-1.499971, 10.680133, 18.082854], [-1.499971, 10.680133, 0.0], [0.042294, 4.949703, 10.487158], [0.042294, 4.949703, 13.525436], [0.042294, 4.949703, 16.563714], [0.042294, 4.949703, 19.601992], [2.906097, 7.164566, 13.525436], [2.906097, 7.164566, 16.563714], [2.906097, 7.164566, 19.601992]]}, "structure_after_relaxing_A": {"symbols": ["O", "O", "O", "O", "O", "O", "O", "O", "O", "O", "O", "O", "O", "O", "O", "O", "O", "O", "O", "O", "O", "O", "O", "O", "O", "O", "O", "O", "O", "O", "O", "O", "O", "O", "O", "O", "O", "O", "O", "O", "O", "O", "Al", "Al", "Al", "Al", "Al", "Al", "Al", "Ga", "Ga", "Ga", "Ga", "Ga", "Ga", "Ga", "Ga", "Ga", "Ga", "Ga", "Ga", "Ga", "Ga", "Ga", "Ga", "Ga", "Ga", "Ga", "Ga", "Ga", "O", "O", "O", "O", "O", "O", "O", "O", "O", "O", "O", "O", "O", "O", "O", "O", "O", "O", "O", "O", "O", "O", "O", "O", "O", "O", "O", "O", "O", "O", "O", "O", "O", "O", "O", "O", "O", "O", "O", "O", "O", "O", "In", "In", "In", "Al", "Al", "Al", "Al", "Al", "Al", "Al", "Al", "Al", "Al", "Al", "Ga", "Ga", "Ga", "Ga", "Ga", "Ga", "Ga", "Ga", "Ga", "Ga", "Ga", "Ga", "Ga", "Ga"], "cell": [[5.761, 0.0, 0.0], [-2.910677, 11.787965, 0.0], [0.0, 0.0, 21.121132]], "positions": [[0.170786, 1.868481, -0.079905], [0.151989, 1.962546, 2.97738], [0.148571, 1.977294, 5.992662], [0.185568, 1.88328, 9.049462], [2.757379, 2.107246, 2.983809], [2.762828, 2.112978, 5.992662], [2.738515, 2.071715, 9.027469], [0.050186, 5.948247, 0.010329], [0.024629, 5.902687, 2.993464], [0.02595, 5.896006, 5.992662], [0.049366, 5.944727, 8.966559], [2.816562, 5.89355, 2.987796], [2.824373, 5.89196, 5.992662], [2.820849, 5.90156, 9.012284], [0.10176, 9.701706, -0.058668], [0.089222, 9.674769, 2.989517], [0.087495, 9.674987, 5.992662], [0.092606, 9.694114, 8.983524], [2.696752, 9.815236, 2.981422], [2.701752, 9.810671, 5.992662], [2.706577, 9.800689, 9.00988], [4.262777, 0.02869, 1.481428], [4.266325, 0.030011, 4.494497], [4.274292, 0.036658, 7.495571], [1.583683, 3.881107, 1.486113], [1.598847, 3.895765, 4.494497], [1.592095, 3.887609, 7.488097], [1.522615, 3.794518, 10.364331], [4.104184, 3.997255, 1.522615], [4.111105, 3.992489, 4.494497], [4.11209, 3.989527, 7.4613], [-1.267296, 7.81444, 1.48547], [-1.260782, 7.795476, 4.494497], [-1.265655, 7.801893, 7.488108], [-1.23478, 7.850529, 10.489602], [1.256791, 7.913015, 1.480305], [1.251476, 7.8922, 4.494497], [1.255265, 7.903634, 7.489063], [-1.421871, 11.72707, 1.477887], [-1.416002, 11.757954, 4.494497], [-1.412703, 11.746249, 7.491851], [-1.44049, 11.752466, 10.50684], [2.934595, 4.018254, 0.053997], [2.94876, 4.036372, 3.00868], [2.954173, 4.044732, 5.992662], [2.937304, 4.019586, 8.9235], [-0.105376, 7.7559, 2.992096], [-0.10385, 7.743233, 5.992662], [-0.095539, 7.785647, 8.977074], [1.346696, 1.871749, 1.456934], [1.365793, 1.907407, 4.494497], [1.353649, 1.882223, 7.512488], [1.49814, 9.892962, 1.461429], [1.48453, 9.880558, 4.494497], [1.490006, 9.893346, 7.498857], [1.49683, 9.898079, 10.525718], [4.299354, 1.049084, -0.047985], [4.310174, 1.078189, 2.985212], [4.314434, 1.085655, 5.992662], [4.310526, 1.080282, 9.008896], [-1.462998, 10.699099, 2.992386], [-1.464111, 10.702311, 5.992662], [-1.46548, 10.708989, 9.003972], [-0.029471, 4.853057, 1.49012], [-0.021219, 4.838561, 4.494497], [-0.02581, 4.849066, 7.493311], [2.869853, 6.94735, 1.483783], [2.871541, 6.949404, 4.494497], [2.868598, 6.950465, 7.494503], [2.887781, 7.041352, 10.465794], [0.172875, 1.852644, 12.01016], [0.15567, 1.786309, 15.044575], [0.156887, 1.833336, 18.086306], [2.664139, 1.897618, 12.010178], [2.646833, 1.87023, 15.044575], [2.659209, 1.888062, 18.078436], [2.736195, 2.064522, -0.057475], [0.046604, 5.92458, 11.981285], [0.089297, 5.988646, 15.044575], [0.050626, 5.934691, 18.115049], [2.832003, 6.114596, 12.038452], [2.855061, 6.135891, 15.044575], [2.831297, 6.113192, 18.055601], [2.814678, 5.905692, -0.039244], [0.107122, 9.718603, 12.046181], [0.125467, 9.745303, 15.044575], [0.116196, 9.727584, 18.09768], [2.674196, 9.817227, 12.084338], [2.635508, 9.816922, 15.044575], [2.632412, 9.837953, 18.070556], [2.667059, 9.821281, -0.095915], [1.346726, 11.793741, 10.495199], [1.343838, 11.730823, 13.522214], [1.341903, 11.725184, 16.563714], [1.337935, 11.733904, 19.59981], [1.462473, 3.743759, 13.508723], [1.442545, 3.737537, 16.563714], [1.515277, 3.789532, 19.722237], [4.217116, 3.954431, 10.269869], [4.336545, 3.887175, 13.502634], [4.34114, 3.902814, 16.563714], [4.207533, 3.96147, 19.81742], [-1.192746, 7.884946, 13.528571], [-1.195755, 7.90896, 16.563714], [-1.232883, 7.843209, 19.604813], [1.249222, 7.935408, 10.495114], [1.254918, 8.013045, 13.530594], [1.261718, 8.025501, 16.563714], [1.262307, 7.980113, 19.594816], [-1.461997, 11.731209, 13.536881], [-1.470034, 11.704473, 16.563714], [-1.438909, 11.756304, 19.589331], [2.979867, 4.039707, 11.944069], [2.950292, 4.026963, 15.044575], [2.975572, 4.030615, 18.134381], [-0.079977, 7.803979, 11.999663], [-0.058683, 7.853089, 15.044575], [-0.074127, 7.814273, 18.100443], [-0.092738, 7.791187, -0.00628], [1.339811, 1.834339, 10.518339], [1.292192, 1.794739, 13.539847], [1.277378, 1.765216, 16.563714], [1.329658, 1.830106, 19.578274], [1.461422, 9.901494, 13.543287], [1.467244, 9.909195, 16.563714], [1.46123, 9.888151, 19.571681], [4.306845, 1.008124, 12.028314], [4.278548, 0.970982, 15.044575], [4.294026, 0.973586, 18.080004], [-1.478766, 10.707011, 12.022725], [-1.499971, 10.680133, 15.044575], [-1.496687, 10.687805, 18.089982], [-1.482027, 10.693546, -0.04037], [0.014971, 4.880392, 10.448939], [0.045169, 4.934053, 13.529255], [0.042294, 4.949703, 16.563714], [0.009973, 4.882757, 19.647612], [2.901673, 7.164904, 13.531469], [2.906097, 7.164566, 16.563714], [2.880774, 7.048976, 19.62797]]}}, "run_times": ["r²SCAN relaxation of a strained layer in the DFT code, 2 runs (20 atoms): 26 to 55 s each on 16 vCPUs (AMD EPYC, Intel Xeon).", "r²SCAN bands and permittivity of a strained layer in the DFT code, 2 runs (20 atoms): 60 to 141 s each on 16 vCPUs (AMD EPYC, Intel Xeon).", "r²SCAN, HSE06, dielectric-dependent hybrid and spin–orbit levels of a strained layer in the DFT code, 2 runs (20 atoms): 65 to 72 s each on 16 vCPUs (AMD EPYC).", "r²SCAN relaxation of the superlattice (140 atoms): 199 s on 16 vCPUs (Intel Xeon)."]}